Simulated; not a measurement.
{"material": "A free film of antipolar orthorhombic (Pbca) ZrO2 with (001) faces, 6 layers of cations thick, at its crystal's own lattice, bare, doped with 1 × (2 Gd for Zr and 1 O vacancy) in the cell", "series": ["A free film of ZrO2, 6 layers of cations thick, with 4 in each, at its crystal's own lattice, doped with 1 × (2 Gd for Zr and 1 O vacancy) in the cell. What changes is the phase and its face.", "A free film of a compound in the phase antipolar orthorhombic (Pbca) with (001) faces, 6 layers of cations thick, at its crystal's own lattice, bare, doped with 1 × (2 Gd for the host's cation and 1 O vacancy) in the cell. What changes is the compound.", "A free film of antipolar orthorhombic (Pbca) ZrO2 with (001) faces, 6 layers of cations thick, at its crystal's own lattice, bare, doped with 1 × (a dopant's neutral group) in the cell. What changes is the dopant."], "method": "Plane-wave PAW DFT in VASP 6.6.1, with static nuclei and a 600 eV cutoff, on a neutral periodic film of Zr22Gd2O47 with 14 Å of vacuum and a dipole correction. It was cut from the crystal's r²SCAN+rVV10 structure (indexed on a cell of 10.068, 5.263 and 5.085 Å at 90.0°, 90.0° and 90.0°), with a face of 5.263 × 10.068 Å at 90.0°. The 4f shell of Gd is held in the core. Energies are on a 2×1 k-mesh that is shifted off Γ. Levels are on a 2×2 one with Γ, which can miss a band's edge, and so are HSE06's energies, as differences from r²SCAN+rVV10's. One-shot HSE06 is HSE06's energy and levels on r²SCAN+rVV10's orbitals, without self-consistency. There is no vibrational energy, substrate or electrode. The cell has 24 cation sites, 4 in each layer, so the dopants aren't dilute. At each depth the learned potential PET-MAD, with an electrostatic term of ours, searched their sites and surroundings, from the undoped film's r²SCAN+rVV10 structure. Both faces are grooved, as each outer plane has only half of its cations, in ridges. The layers here are equal groups of cations in order of height, so the top one is the ridge and half of the plane under it, and the second has the rest of that plane and half of the next. The middle has that one's other half, so a dopant there can lie as near a face as one in the second layer. Depths count from halfway up the ridge. The dopants stay in the named layers of cations, or for an anion beside them, and anything that only balances their charge may lie about a layer further. The middle is only 2 layers under a face's, so it isn't the bulk. It is both central layers, which dopants may share, so the sign of the vacuum's step there can depend on which the search took. r²SCAN+rVV10 relaxed the lowest few, with every atom free and steps from PET-MAD, and the other functionals' values are single points on the lowest that keeps the phase, or failing that the lowest. For the solution energy the undoped film takes up 2 cations of bixbyite Gd2O3 and gives off 2 cations of monoclinic ZrO2. By our own mark, a doped film keeps its phase if the bonds of the half of its cations that lie furthest from the dopants are, as vectors, within 0.16 Å of the undoped film's on average.", "known_errors": ["r²SCAN+rVV10's segregation energies, against 4 estimated from annealed surfaces (Y in ZrO2 and Al2O3, Ca in MgO and Mg in Al2O3): 143% off on average (our mark is 50%), and 3 are too large in size; 4 of 4 have the right sign. This missed our marks. Their trends across dopants, and the solution energies, are unchecked.", "The crystals' ionisation energies in HSE06, one-shot or self-consistent, against 9 from photoemission on oxides and GaN: 7% off on average (our mark is 10%), and 3 are too large in size; the changes between them are 71% off (mark 50%), and 24 of 27 go the right way. This missed our marks.", "A search with twice the effort, from another seed, found a lower form, by over 0.05 eV a cell, in 3 of 35 of the dopants' depths that keep their phase. The largest gain was 1.05 eV a cell, or 70% of their mean solution energy.", "In PBEsol, Quantum ESPRESSO's energies for each area differ from VASP's by 1.1% on average, in 82 of our bare films.", "On average over the 319 of our bare ZrO2 films that had both, one-shot HSE06 differs from self-consistent HSE06 by 0.2% in the energy for each area, +0.05 eV (+0.6%) in the ionisation energy and +0.12 eV (+2.4%) in the gap.", "A dopant's own empty level may be further off. One-shot gaps are wider than self-consistent ones by 10% in TiO2, 32% in CeO2, and within 5% of them in our other compounds that had both.", "A doped film often has several nearly tied forms, and which is lowest can change the vacuum's step by 1 eV, or as much as its whole size."], "doubts": ["Some of these results are doubtful; see the notes after them."], "thickness_at_the_crystal's_density_nm": 1.53, "segregation_energy_eV_per_Gd": {"about": "The film's energy with the dopants there, over that with them in its middle.", "in the top layer": {"r²SCAN+rVV10": -0.601, "r²SCAN": -0.539, "PBEsol": -0.468, "LDA": -0.528, "one-shot HSE06": -0.521, "methods_agree_on_the_sign": "yes"}, "in the second layer": {"r²SCAN+rVV10": -0.393, "r²SCAN": -0.387, "PBEsol": -0.332, "LDA": -0.322, "one-shot HSE06": -0.429, "methods_agree_on_the_sign": "yes"}}, "about_the_edges": "Against the vacuum beside each face. The film's own edges are its last filled and first empty levels, wherever in the film they lie.", "the_undoped_film's_own_edges_eV": {"r²SCAN+rVV10": {"top": {"ionisation_energy": 7.11, "electron_affinity": 3.35}, "bottom": {"ionisation_energy": 7.11, "electron_affinity": 3.35}, "gap": 3.77}, "one-shot HSE06": {"top": {"ionisation_energy": 7.86, "electron_affinity": 2.93}, "bottom": {"ionisation_energy": 7.86, "electron_affinity": 2.93}, "gap": 4.94}}, "about_the_sites": "Coordinations are Hoppe's effective ones, with their weighted bond lengths, and charges are Bader's. A vacancy's place is the undoped film's O site that is left over when the others are paired with the doped film's anions. Those often move so that two or more sites share the vacancy, and another of them, a few Å away, could then as well have been given.", "with_the_dopants": {"in the top layer": {"search": "PET-MAD relaxed 821 starts, of which 0 left the phase, and r²SCAN+rVV10 relaxed 3. Of PET-MAD's starts, 2 came from the forms that like dopants or hosts take. The others ended +0.05 and +0.16 eV from this one.", "r²SCAN+rVV10_change_in_the_bonds_far_from_them_A": 0.01, "that_change_in_each_layer_from_the_top_A": [0.46, 0.13, 0.05, 0.02, 0.01, 0.01], "solution_energy_eV_per_Gd": {"r²SCAN+rVV10": -0.214, "r²SCAN": -0.17, "PBEsol": -0.211, "LDA": -0.327, "one-shot HSE06": -0.221, "methods_agree_on_the_sign": "yes"}, "change_from_the_undoped_film_in_the_top's_vacuum_over_the_bottom's_eV": {"r²SCAN+rVV10": -1.63, "r²SCAN": -1.64, "PBEsol": -1.52, "LDA": -1.52}, "the_film's_own_edges_eV": {"r²SCAN+rVV10": {"top": {"ionisation_energy": 5.48, "electron_affinity": 1.75}, "bottom": {"ionisation_energy": 7.11, "electron_affinity": 3.38}, "gap": 3.73}, "one-shot HSE06": {"top": {"ionisation_energy": 6.23, "electron_affinity": 1.52}, "bottom": {"ionisation_energy": 7.86, "electron_affinity": 3.16}, "gap": 4.7}}, "r²SCAN+rVV10_sites": [{"what": "Gd", "depth_under_the_top_layer_A": 0.95, "coordination": 5.9, "bond_A": 2.261, "bader_charge_e": 2.11}, {"what": "Gd", "depth_under_the_top_layer_A": -1.22, "distances_to_those_before_A": [5.99], "coordination": 4.8, "bond_A": 2.236, "bader_charge_e": 2.06}, {"what": "O vacancy", "depth_under_the_top_layer_A": -2.05, "distances_to_those_before_A": [5.24, 2.2]}]}, "in the second layer": {"search": "PET-MAD relaxed 990 starts, of which 0 left the phase, and r²SCAN+rVV10 relaxed 3. Of PET-MAD's starts, 4 came from the forms that like dopants or hosts take. The others ended +0.04 and +0.06 eV from this one.", "r²SCAN+rVV10_change_in_the_bonds_far_from_them_A": 0.04, "that_change_in_each_layer_from_the_top_A": [0.63, 0.55, 0.23, 0.04, 0.03, 0.02], "solution_energy_eV_per_Gd": {"r²SCAN+rVV10": -0.006, "r²SCAN": -0.018, "PBEsol": -0.075, "LDA": -0.122, "one-shot HSE06": -0.13, "methods_agree_on_the_sign": "too close to tell"}, "change_from_the_undoped_film_in_the_top's_vacuum_over_the_bottom's_eV": {"r²SCAN+rVV10": -0.03, "r²SCAN": -0.03, "PBEsol": -0.02, "LDA": -0.03}, "the_film's_own_edges_eV": {"r²SCAN+rVV10": {"top": {"ionisation_energy": 7.0, "electron_affinity": 3.57}, "bottom": {"ionisation_energy": 7.04, "electron_affinity": 3.61}, "gap": 3.43}, "one-shot HSE06": {"top": {"ionisation_energy": 7.77, "electron_affinity": 3.15}, "bottom": {"ionisation_energy": 7.8, "electron_affinity": 3.18}, "gap": 4.62}}, "r²SCAN+rVV10_sites": [{"what": "Gd", "depth_under_the_top_layer_A": 3.54, "coordination": 7.1, "bond_A": 2.339, "bader_charge_e": 2.12}, {"what": "Gd", "depth_under_the_top_layer_A": 1.22, "distances_to_those_before_A": [5.88], "coordination": 6.7, "bond_A": 2.288, "bader_charge_e": 2.08}, {"what": "O vacancy", "depth_under_the_top_layer_A": -0.06, "distances_to_those_before_A": [4.02, 4.39]}]}, "in the middle": {"search": "PET-MAD relaxed 1019 starts, of which 11 left the phase, and r²SCAN+rVV10 relaxed 3. Of PET-MAD's starts, 5 came from the forms that like dopants or hosts take. The others ended -0.17 (out of the phase) and +0.15 eV from this one.", "r²SCAN+rVV10_change_in_the_bonds_far_from_them_A": 0.07, "that_change_in_each_layer_from_the_top_A": [0.03, 0.1, 0.26, 0.38, 0.23, 0.11], "solution_energy_eV_per_Gd": {"r²SCAN+rVV10": 0.387, "r²SCAN": 0.369, "PBEsol": 0.257, "LDA": 0.201, "one-shot HSE06": 0.3, "methods_agree_on_the_sign": "yes"}, "change_from_the_undoped_film_in_the_top's_vacuum_over_the_bottom's_eV": {"r²SCAN+rVV10": 0.15, "r²SCAN": 0.15, "PBEsol": 0.12, "LDA": 0.13}, "the_film's_own_edges_eV": {"r²SCAN+rVV10": {"top": {"ionisation_energy": 7.1, "electron_affinity": 3.44}, "bottom": {"ionisation_energy": 6.94, "electron_affinity": 3.28}, "gap": 3.66}, "one-shot HSE06": {"top": {"ionisation_energy": 7.85, "electron_affinity": 3.03}, "bottom": {"ionisation_energy": 7.69, "electron_affinity": 2.88}, "gap": 4.81}}, "r²SCAN+rVV10_sites": [{"what": "Gd", "depth_under_the_top_layer_A": 8.65, "coordination": 6.9, "bond_A": 2.312, "bader_charge_e": 2.1}, {"what": "Gd", "depth_under_the_top_layer_A": 6.07, "distances_to_those_before_A": [3.58], "coordination": 7.3, "bond_A": 2.323, "bader_charge_e": 2.12}, {"what": "O vacancy", "depth_under_the_top_layer_A": 9.34, "distances_to_those_before_A": [2.05, 4.18]}]}}, "r²SCAN+rVV10_structure_with_the_dopants_in_the_top_layer": {"cell_A": [[5.263, 0.0, 0.0], [0.0, 10.068, 0.0], [0.0, 0.0, 30.7]], "fractional_positions": {"O": "0.1450 0.7617 0.7725; 0.7265 0.5133 0.7097; 0.2364 0.5083 0.7065; 0.2077 0.0184 0.7032; 0.7029 0.0260 0.7007; 0.7274 0.7658 0.6940; 0.2253 0.7577 0.6845; 0.5902 0.2917 0.6435; 0.1058 0.1907 0.6385; 0.7675 0.5241 0.6217; 0.2528 0.4825 0.6213; 0.2640 0.9673 0.6182; 0.7348 0.0217 0.6164; 0.8746 0.7877 0.6027; 0.3845 0.7077 0.5990; 0.8773 0.2910 0.5588; 0.3843 0.2090 0.5584; 0.7438 0.5231 0.5383; 0.2650 0.4761 0.5377; 0.2494 0.9765 0.5358; 0.7699 0.0198 0.5349; 0.1343 0.7109 0.5166; 0.6366 0.7872 0.5146; 0.1296 0.2097 0.4764; 0.6315 0.2907 0.4757; 0.7691 0.5240 0.4551; 0.2458 0.4775 0.4543; 0.2691 0.9777 0.4537; 0.7459 0.0222 0.4528; 0.3798 0.7102 0.4325; 0.8814 0.7906 0.4314; 0.3853 0.2071 0.3933; 0.8852 0.2951 0.3928; 0.7418 0.5261 0.3724; 0.2422 0.9761 0.3718; 0.2678 0.4784 0.3712; 0.7684 0.0233 0.3705; 0.1170 0.7093 0.3473; 0.6163 0.7924 0.3469; 0.2000 0.2466 0.3083; 0.7002 0.2552 0.3082; 0.7119 0.5134 0.2894; 0.2116 0.9882 0.2889; 0.2319 0.4992 0.2862; 0.7318 0.0026 0.2856; 0.2884 0.2097 0.2275; 0.7882 0.2929 0.2275", "Gd": "0.4388 0.8801 0.7361; 0.9710 0.3778 0.6653", "Zr": "0.0006 0.6485 0.7272; 0.4863 0.6007 0.6637; 0.9587 0.9175 0.6624; 0.4580 0.1101 0.6563; 0.5360 0.3853 0.5802; 0.0416 0.6187 0.5796; 0.0413 0.1161 0.5763; 0.5397 0.8758 0.5761; 0.9712 0.3865 0.4969; 0.4714 0.6119 0.4956; 0.4754 0.1138 0.4954; 0.9765 0.8845 0.4937; 0.5424 0.3789 0.4136; 0.0415 0.1229 0.4133; 0.0404 0.6159 0.4125; 0.5393 0.8836 0.4118; 0.4670 0.6107 0.3303; 0.9678 0.8907 0.3299; 0.9689 0.4117 0.3272; 0.4694 0.0897 0.3267; 0.4765 0.3477 0.2595; 0.9762 0.1547 0.2594"}}, "notes_on_the_results": {"doubts": ["With the host's own atoms put back, the film with the dopants in the second layer relaxes in PET-MAD to 1.17 eV over the undoped film, so its values probably include a lasting rearrangement of the host.", "The film with the dopants in the middle is only metastable. Another, in which the bonds far from them change by 0.16 Å, lies 0.17 eV a cell lower in r²SCAN+rVV10. No barrier towards the lower film was calculated, so this one may only rest on a shoulder on the way there.", "With the dopants in the middle, a lower form only narrowly fails our mark for keeping the phase, so the values that count from there shouldn't be compared with like films'.", "With the dopants in the second layer, a film of the same atoms with flat faces lies 0.24 eV a cell lower in r²SCAN+rVV10, so the values there hold only while the faces stay grooved.", "With the dopants in the second layer, the O vacancy has ended at or partly at the top face, so the values there include its own segregation.", "The undoped film may have such a lower form too, whether or not its own record has found one, so this doesn't show that the dopants cause it."]}, "run_times": ["a crystal's r²SCAN+rVV10 relaxation in VASP, with steps from PET-MAD, 2 runs (12 to 24 atoms): 274 to 554 s each on 16 vCPUs (AMD EPYC).", "a search of the faces with the learned potential PET-MAD, 6 runs (72 atoms): 166 to 593 s each on 16 vCPUs (AMD EPYC, Intel Xeon).", "a film's r²SCAN+rVV10 relaxation in VASP, with steps from PET-MAD, 16 runs (71 to 72 atoms): 803 to 2,255 s each on 16 vCPUs (AMD EPYC, Intel Xeon).", "relaxations with the learned potential PET-MAD, 4 runs (72 atoms): 52 to 106 s each on 8 vCPUs (AMD EPYC, Intel Xeon).", "a search of the dopants' sites with the learned potential PET-MAD, 12 runs (71 atoms): 225 to 641 s each on 32 vCPUs (AMD EPYC, Intel Xeon).", "a search of the dopants' sites with the learned potential PET-MAD, 3 runs (71 atoms): 46 to 110 s each on 8 vCPUs (Intel Xeon).", "a film's single points in VASP, in r²SCAN+rVV10, r²SCAN, PBEsol and the LDA, with Bader's charges by critic2, 4 runs (71 to 72 atoms): 1,736 to 2,129 s each on 16 vCPUs (AMD EPYC).", "a film's one-shot HSE06 single point in VASP, after one in r²SCAN+rVV10, 4 runs (71 to 72 atoms): 1,267 to 2,151 s each on 32 vCPUs (AMD EPYC, Intel Xeon).", "a crystal's single points in VASP, in r²SCAN+rVV10, r²SCAN, PBEsol and the LDA, with Bader's charges by critic2 (24 atoms): 323 s on 8 vCPUs (Intel Xeon).", "a crystal's one-shot HSE06 single point in VASP, after one in r²SCAN+rVV10, 2 runs (24 to 40 atoms): 269 to 790 s each on 16 vCPUs (AMD EPYC).", "a crystal's r²SCAN+rVV10 relaxation in VASP, with steps from PET-MAD (40 atoms): 1,020 s on 32 vCPUs (Intel Xeon).", "a crystal's single points in VASP, in r²SCAN+rVV10, r²SCAN, PBEsol and the LDA, with Bader's charges by critic2 (40 atoms): 700 s on 32 vCPUs (AMD EPYC).", "a crystal's single points in VASP, in r²SCAN+rVV10, r²SCAN, PBEsol and the LDA, with Bader's charges by critic2 (12 atoms): 179 s on 16 vCPUs (AMD EPYC).", "a crystal's one-shot HSE06 single point in VASP, after one in r²SCAN+rVV10 (12 atoms): 197 s on 8 vCPUs (AMD EPYC)."]}